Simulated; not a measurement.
{"formula": "In3SbTe2", "space_group": "Immm", "property": "surface energy and work function", "of": {"face": "(0 1 1)", "terminations": ["Te, with In at 0.94 Å and Sb at 1.81 Å beneath it as cut", "In, with Te at 0.95 Å, In at 1.89 Å and Sb at 2.76 Å beneath it as cut"]}, "method": {"name": "r²SCAN+rVV10 on a slab", "program": "dft", "known_error": "In our r²SCAN tests, work functions were 0.2 eV too low on average and up to 0.7 (37 faces of 16 crystals), and five elements' mean surface energies within 21% of measurement; compounds' are untested."}, "notes": ["The surface stress is rough: in our test on one face of a metal, it went from 0.8 to 1.9 N/m with the mesh and the thickness.", "The cut breaks 12.8 In–Te (3.05 to 3.12 Å) and 3.2 In–Sb (3.05 Å) bonds per nm², for the two new faces together.", "The slab's two sides differ, so its energy and stress are their means, and any pair of numbers is in the order of the terminations.", "The slab is bare and stoichiometric. A learned potential (PET-OMat) chose its cut and starting positions, from which r²SCAN+rVV10 relaxed it, with its middle held. A reconstruction may have been missed, and no other thickness was tried.", "The values leave out spin–orbit coupling."], "caution": "The crystal's structure or ground state is in some doubt; see the notes after the results.", "structure": {"cell": {"a": 4.344, "b": 6.1, "c": 13.062}, "sites": [["In", "2a", 0, 0, 0], ["In", "4i", 0, 0, 0.3413], ["Sb", "2d", 0.5, 0, 0.5], ["Te", "4j", 0.5, 0, 0.1718]], "relaxed_in": "r²SCAN+rVV10", "starting_structure": "a calculated one from the Materials Project", "slab": {"atoms": 18, "thickness_A": 16.6, "surface_cell": {"a": 4.34, "b": 7.53, "gamma": 73.2}}}, "values": {"mean_surface_energy_J_per_m2": 0.54, "work_function_eV": [4.86, 4.27], "mean_tensile_surface_stress_averaged_over_directions_N_per_m": 0.8, "outer_atoms_move_out_from_slab_middle_A": [{"Te": 0.04}, {"In": 0.04}]}, "ground_state": {"method": "r²SCAN+rVV10", "program": "dft", "energy_above_hull_meV_per_atom": 43, "magnetic_order": "none"}, "notes_on_the_results": {"notes": ["Another cut of this face gives 0.51 J/m².", "The remaining notes are on the crystal's structure and ground state.", "Learned potentials relaxed some other structures of this formula and put them higher, and DFT didn't calculate them, so one may still be lower."]}, "run_times": {"this_property": ["The learned potential PET-OMat, first guess at the structure, which DFT may not use (6 atoms): 10 s on 4 vCPUs (AMD EPYC).", "The learned potential PET-OMat, screening and relaxations of candidate slabs, 3 runs (at most 112 atoms): from 31 s (1 face) to 4.1 min (14 faces) on 16 vCPUs (AMD EPYC), summing to 5.3 min.", "r²SCAN+rVV10 relaxation in a fixed cell, 5 runs (cell with vacuum): from 20 s (12 atoms, 54 k-points, 6 steps) to 85 s (36 atoms, 25 k-points, 6 steps) on 16 vCPUs (AMD EPYC), summing to 3.7 min.", "r²SCAN+rVV10 single point, 9 runs: from 15 s (12 atoms, 117 k-points, cell with vacuum) to 1.7 min (36 atoms, 56 k-points, cell with vacuum) on 16 vCPUs (AMD EPYC), summing to 6.2 min.", "r²SCAN+rVV10 single point (6 atoms, 1,430 k-points): 1.7 min on 4 vCPUs (Intel Xeon 6975P-C).", "Together these used 4.2 vCPU-hours.", "These runs were for 5 cuts of its faces together."]}}